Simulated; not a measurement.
{"material": "amorphous SiO₂/largely crystalline HfO₂ with an oxide layer of 50% Ti and 50% U", "family": "dipole layers between amorphous silica and largely crystalline hafnia", "design": {"dopant": "U", "codopant": "Ti", "share": 50}, "added_cations_1e14_per_cm2": {"Ti": 3.63, "U": 3.63}, "method": "Learned potentials made this structure. NEP89 quenched the two films, and PET-MAD relaxed them, and then, with every mass set to 25 u, melted the middle of the stack at 5000 K, held it at 3200 K for 4.5 ps, cooled it to 1400 K in 9 ps and then to 100 K, and relaxed it. r²SCAN at 500 eV (PAW, Γ point, dipole correction) then relaxed it for up to 12 steps, towards 0.12 eV/Å. Atoms tagged 0 stayed where the potentials put them, and those tagged 2 moved as one body. The undoped stacks' and crystalline oxides' values were calculated beforehand in the DFT code, with the same PAW files. A threshold shift is the vacuum step of a blank, which is the same stack with a layer of HfO₂, less this stack's.", "check_against_measurements": "This method missed its check: for six elements, differences between mean shifts were 0.32 V off, where 0.25 was allowed and predicting no change gives 0.44. That supports a large change's direction, and not its size. The other quantities are unchecked. Measured with Ti alone, in other stacks: about +0.25 V for 1 nm of its oxide (Maeng et al., Applied Physics Letters 96, 082905, 2010). No measured shift was compared for U.", "limits": "There is no silicon channel, gate metal or fixed charge, and the layer was put at the interface by hand. The potentials have no explicit long-range electrostatics. PET-MAD's energies favour large dipoles more than r²SCAN's do, so it probably exaggerates differences between layers. The slab's free faces can set its gap. The melt's height is fixed by an assumed volume for each oxide, which the added thickness mostly repeats.", "note": "This is one small glass. Its step scatters from glass to glass by 0.6 to 1.2 V, depending on the layer, so only the mean of many is a prediction. A state's shares are as the DFT code divides it among the atoms, and another division would give other shares.", "zero_of_the_shifts": "The blank only adds HfO₂ to HfO₂, which should shift nothing, yet its vacuum step lies 0.26 ± 0.05 V from that of the stack with no layer, for an unknown cause. So the zero of these shifts is unsure by about that much, and those from the blank were mostly more negative than the measured ones. This layer's mean shift is negative from the blank and positive from the stack with no layer, so the calculation doesn't show which way it moves a threshold.", "threshold_shift_of_all_cells_V": {"mean": -0.193, "standard_error": 0.068, "cells": 116, "mean_from_the_stack_with_no_layer": 0.072}, "r2SCAN": {"vacuum_step_hafnia_less_silica_eV": -1.136, "slab_gap_eV": 1.835, "highest_filled_state_shares": {"O": 0.95, "Si": 0.0, "Hf": 0.05, "U": 0.0, "Ti": 0.0}, "lowest_empty_state_shares": {"O": 0.1, "Si": 0.0, "Hf": 0.0, "U": 0.89, "Ti": 0.0}, "threshold_shift_V": 0.034, "largest_force_left_eV_per_angstrom": 1.361, "dopants": {"Ti": {"effective_coordination_number": 4.26, "oxygen_bond_angstrom": 1.854, "share_of_its_oxygens_on_Si": 0.5, "share_of_its_oxygens_on_Hf": 0.25}, "U": {"effective_coordination_number": 4.33, "oxygen_bond_angstrom": 1.994, "share_of_its_oxygens_on_Si": 0.16, "share_of_its_oxygens_on_Hf": 0.53}}, "Si_O_Si_bridges": 42, "oxygens_on_one_Si": 12, "O_O_bonds": 0}, "structure_from_the_learned_potentials": {"cell_angstrom": [10.5, 10.5, 29.0], "elements": "O Si O Si O O Si Si O Si O Si O O O O Si O O O O Si Si O O O Si O O O O O Si O O O O Si O O O O Si O O Si Si Si O O O Si O O Si O O O O O O Si Si O O O O O Si Si Si Si O O O O O Hf O Hf O Hf O O O O Hf O O O Hf O O O Hf Hf O O O O O Hf O O O Hf O O O O O Hf Hf Hf Hf Hf Hf O O Hf O O O O Hf Hf O Hf O O Hf O Hf O O O O Hf Hf Hf O O O O O O U O O O O U O Ti O U Ti Ti O O U O O O O O O O O O Ti O", "tags": "1100011110000011101010000110011010101000100101000000110010011111111111001212111211112212122112111112212212221221121221222122121222221111221212111111111111111111111111111111", "positions_angstrom": [[0.137, 0.063, 11.962], [5.243, 2.211, 12.206], [5.775, 4.204, 5.333], [0.482, 7.724, 5.976], [7.397, 4.171, 7.343], [2.864, 3.821, 9.761], [5.23, 10.499, 10.021], [5.135, 6.955, 12.633], [2.379, 1.3, 13.92], [7.151, 4.893, 5.896], [1.87, 5.605, 8.212], [2.647, 4.184, 8.222], [4.549, 8.046, 6.234], [10.038, 4.964, 7.208], [7.097, 2.5, 9.455], [7.346, 5.311, 9.882], [6.396, 6.594, 9.657], [0.224, 9.252, 5.432], [7.558, 7.746, 9.578], [6.677, 8.81, 7.347], [5.355, 0.89, 11.323], [1.114, 0.074, 5.885], [10.056, 5.0, 5.577], [2.691, 8.866, 8.137], [0.391, 0.531, 7.253], [1.797, 4.587, 12.141], [2.436, 3.383, 11.257], [0.072, 7.45, 7.552], [1.223, 1.496, 5.104], [10.056, 5.809, 9.669], [8.298, 1.22, 11.67], [8.544, 4.627, 5.072], [3.09, 9.866, 9.319], [0.797, 4.043, 5.096], [1.354, 2.218, 11.094], [3.434, 2.932, 5.388], [6.719, 10.193, 9.518], [5.918, 7.465, 6.865], [4.088, 4.281, 7.487], [10.306, 6.548, 5.094], [3.5, 6.804, 12.692], [8.363, 1.619, 7.438], [0.286, 5.98, 8.232], [8.955, 3.702, 10.955], [2.669, 10.062, 5.938], [9.599, 7.261, 12.883], [9.507, 0.617, 8.06], [7.537, 9.067, 8.693], [5.611, 6.534, 8.158], [2.092, 7.518, 5.924], [8.942, 9.605, 8.165], [4.738, 3.371, 6.29], [6.54, 3.133, 11.917], [9.987, 1.138, 9.533], [7.131, 2.637, 7.828], [1.788, 3.089, 7.35], [9.653, 6.451, 14.337], [5.706, 2.26, 7.061], [6.842, 6.506, 5.928], [8.779, 6.161, 11.96], [4.144, 0.59, 8.913], [7.774, 2.565, 10.961], [4.747, 8.865, 14.898], [5.582, 6.84, 11.06], [3.836, 2.953, 11.964], [5.603, 5.74, 13.592], [4.238, 9.2, 10.318], [1.746, 10.369, 9.976], [0.64, 0.833, 10.665], [8.818, 5.271, 10.586], [1.808, 2.898, 5.712], [3.081, 8.616, 6.572], [8.545, 1.391, 16.374], [1.843, 9.064, 23.924], [9.362, 3.456, 14.067], [5.343, 9.061, 23.92], [8.483, 8.165, 19.537], [9.028, 9.535, 18.335], [5.26, 5.512, 20.204], [3.594, 2.664, 23.486], [10.462, 0.681, 18.191], [3.567, 1.806, 19.849], [8.867, 0.255, 20.207], [3.685, 0.543, 18.27], [3.596, 4.134, 22.095], [7.095, 4.132, 22.104], [5.368, 4.196, 18.548], [1.852, 6.62, 23.868], [3.226, 8.574, 18.67], [0.093, 4.136, 22.107], [7.092, 2.659, 23.49], [8.728, 5.384, 20.213], [5.348, 0.162, 20.187], [8.842, 6.62, 23.875], [3.694, 6.869, 19.685], [0.022, 1.808, 19.885], [3.528, 5.754, 18.026], [4.603, 1.77, 16.161], [2.066, 5.635, 20.185], [1.847, 3.812, 23.916], [7.097, 1.407, 21.904], [5.178, 9.663, 18.364], [3.601, 6.662, 21.91], [0.085, 1.41, 21.909], [7.568, 0.318, 14.098], [5.346, 5.251, 22.392], [0.091, 9.382, 22.11], [7.096, 6.66, 21.913], [8.72, 2.741, 20.032], [3.592, 9.382, 22.103], [8.841, 3.811, 23.924], [8.609, 4.175, 18.558], [1.852, 4.413, 18.665], [3.594, 7.913, 23.496], [1.849, 10.044, 18.267], [0.093, 7.915, 23.503], [8.843, 5.252, 22.4], [1.783, 0.312, 20.157], [5.344, 1.368, 23.856], [7.093, 7.912, 23.5], [3.592, 1.407, 21.904], [0.486, 8.612, 18.069], [7.095, 9.379, 22.105], [5.344, 6.618, 23.869], [6.545, 1.216, 15.462], [0.092, 2.664, 23.494], [3.492, 4.048, 14.526], [5.344, 10.496, 22.387], [0.095, 6.662, 21.918], [8.841, 9.063, 23.928], [1.842, 10.499, 22.392], [5.34, 3.81, 23.916], [7.222, 6.752, 19.84], [1.801, 2.882, 20.124], [4.634, 7.517, 15.893], [6.998, 2.916, 18.22], [1.841, 1.372, 23.86], [8.841, 10.499, 22.393], [7.084, 1.483, 19.765], [1.846, 5.252, 22.394], [3.241, 9.351, 14.606], [8.839, 1.369, 23.867], [1.681, 0.34, 16.367], [7.033, 5.502, 18.279], [0.568, 8.657, 15.059], [8.912, 8.704, 12.889], [4.178, 5.643, 15.432], [8.903, 8.262, 16.737], [7.07, 0.009, 18.204], [0.529, 5.844, 17.521], [5.241, 4.472, 16.507], [10.233, 2.189, 16.086], [10.285, 0.677, 14.465], [1.63, 10.336, 14.667], [5.566, 7.933, 19.306], [0.143, 7.276, 16.28], [9.029, 0.083, 12.998], [3.681, 2.22, 14.77], [2.024, 6.249, 14.978], [5.184, 1.688, 13.751], [8.084, 4.713, 14.632], [1.347, 3.052, 15.981], [9.072, 4.108, 16.527], [5.366, 2.73, 20.055], [7.259, 6.025, 15.54], [3.505, 3.279, 18.383], [6.906, 3.133, 15.028], [0.067, 3.344, 18.4], [5.434, 8.361, 13.48], [0.663, 7.271, 12.421], [1.9, 6.142, 13.091], [5.55, 9.807, 15.977]]}, "structure_after_r2SCAN": {"cell_angstrom": [10.5, 10.5, 29.0], "elements": "O Si O Si O O Si Si O Si O Si O O O O Si O O O O Si Si O O O Si O O O O O Si O O O O Si O O O O Si O O Si Si Si O O O Si O O Si O O O O O O Si Si O O O O O Si Si Si Si O O O O O Hf O Hf O Hf O O O O Hf O O O Hf O O O Hf Hf O O O O O Hf O O O Hf O O O O O Hf Hf Hf Hf Hf Hf O O Hf O O O O Hf Hf O Hf O O Hf O Hf O O O O Hf Hf Hf O O O O O O U O O O O U O Ti O U Ti Ti O O U O O O O O O O O O Ti O", "tags": "1100011110000011101010000110011010101000100101000000110010011111111111001212111211112212122112111112212212221221121221222122121222221111221212111111111111111111111111111111", "positions_angstrom": [[0.208, 0.038, 12.117], [5.106, 2.261, 12.217], [5.775, 4.204, 5.333], [0.482, 7.724, 5.976], [7.397, 4.171, 7.343], [2.864, 3.722, 9.709], [5.233, 10.583, 9.964], [4.549, 7.29, 12.192], [1.942, 1.689, 13.65], [7.151, 4.893, 5.896], [1.87, 5.605, 8.212], [2.647, 4.184, 8.222], [4.549, 8.046, 6.234], [10.038, 4.964, 7.208], [7.017, 2.508, 9.441], [7.286, 5.273, 9.74], [6.374, 6.593, 9.613], [0.224, 9.252, 5.432], [7.547, 7.744, 9.58], [6.677, 8.81, 7.347], [5.309, 0.996, 11.258], [1.114, 0.074, 5.885], [10.056, 5.0, 5.577], [2.691, 8.866, 8.137], [0.391, 0.531, 7.253], [1.682, 4.746, 11.827], [2.357, 3.405, 11.196], [0.072, 7.45, 7.552], [1.223, 1.496, 5.104], [10.021, 5.772, 9.646], [8.188, 1.238, 11.604], [8.544, 4.627, 5.072], [3.096, 9.857, 9.327], [0.797, 4.043, 5.096], [1.305, 2.202, 11.086], [3.434, 2.932, 5.388], [6.721, 10.23, 9.486], [5.918, 7.465, 6.865], [4.088, 4.281, 7.487], [10.306, 6.548, 5.094], [2.998, 7.458, 11.653], [8.363, 1.619, 7.438], [0.286, 5.98, 8.232], [8.855, 3.7, 10.942], [2.669, 10.062, 5.938], [9.296, 7.345, 12.62], [9.507, 0.617, 8.06], [7.537, 9.067, 8.693], [5.611, 6.534, 8.158], [2.092, 7.518, 5.924], [8.942, 9.605, 8.165], [4.738, 3.371, 6.29], [6.453, 3.172, 11.948], [9.993, 1.027, 9.581], [7.131, 2.637, 7.828], [1.788, 3.089, 7.35], [9.441, 6.566, 14.065], [5.706, 2.26, 7.061], [6.842, 6.506, 5.928], [8.519, 6.149, 11.811], [4.091, 0.622, 8.888], [7.65, 2.593, 10.941], [4.27, 9.09, 14.477], [5.508, 6.823, 10.943], [3.755, 3.068, 11.934], [4.386, 6.029, 13.257], [4.32, 9.236, 10.269], [1.776, 10.305, 10.085], [0.64, 0.777, 10.733], [8.729, 5.242, 10.469], [1.808, 2.898, 5.712], [3.081, 8.616, 6.572], [8.38, 1.528, 16.22], [1.41, 9.231, 23.397], [9.423, 3.416, 13.843], [4.91, 9.229, 23.392], [7.894, 8.412, 18.767], [8.567, 9.882, 17.742], [4.834, 5.668, 19.676], [3.161, 2.832, 22.959], [10.18, 0.909, 17.748], [3.151, 1.96, 19.346], [8.417, 0.43, 19.628], [3.236, 0.68, 17.788], [3.163, 4.301, 21.568], [6.662, 4.3, 21.577], [4.952, 4.352, 18.025], [1.419, 6.788, 23.341], [2.749, 8.69, 18.118], [-0.34, 4.304, 21.58], [6.66, 2.827, 22.963], [8.305, 5.615, 19.687], [4.944, 0.328, 19.656], [8.41, 6.787, 23.348], [3.249, 7.017, 19.184], [-0.41, 2.025, 19.424], [3.171, 5.889, 17.491], [4.5, 2.083, 16.14], [1.649, 5.779, 19.636], [1.414, 3.98, 23.388], [6.664, 1.575, 21.377], [4.697, 9.798, 17.842], [3.169, 6.83, 21.382], [-0.347, 1.578, 21.382], [7.243, 0.284, 14.048], [4.913, 5.419, 21.865], [-0.342, 9.55, 21.583], [6.663, 6.828, 21.386], [8.261, 2.93, 19.558], [3.159, 9.549, 21.576], [8.408, 3.979, 23.396], [8.164, 4.368, 18.068], [1.431, 4.526, 18.113], [3.162, 8.081, 22.969], [1.432, 10.229, 17.731], [-0.34, 8.083, 22.976], [8.41, 5.42, 21.872], [1.384, 0.468, 19.658], [4.912, 1.536, 23.329], [6.661, 8.08, 22.973], [3.159, 1.575, 21.377], [-0.042, 8.828, 17.59], [6.663, 9.547, 21.578], [4.912, 6.785, 23.342], [6.317, 1.35, 15.508], [-0.341, 2.832, 22.967], [3.139, 3.954, 14.45], [4.911, 10.663, 21.86], [-0.338, 6.83, 21.391], [8.408, 9.231, 23.401], [1.409, 10.667, 21.865], [4.908, 3.978, 23.389], [6.77, 6.945, 19.314], [1.391, 3.036, 19.612], [4.06, 7.77, 15.452], [6.592, 3.09, 17.673], [1.409, 1.54, 23.333], [8.409, 10.667, 21.866], [6.636, 1.687, 19.25], [1.414, 5.42, 21.866], [2.846, 9.685, 14.002], [8.407, 1.537, 23.34], [1.321, 0.608, 15.852], [6.616, 5.706, 17.764], [0.356, 8.83, 14.713], [8.56, 8.751, 12.647], [3.615, 5.794, 15.167], [8.46, 8.646, 16.081], [6.562, 0.304, 17.562], [0.322, 6.06, 17.001], [5.003, 4.821, 15.988], [10.089, 2.342, 15.797], [9.853, 0.794, 14.29], [1.211, 10.616, 13.921], [5.078, 8.1, 18.844], [-0.344, 7.523, 15.907], [8.63, 0.103, 12.989], [3.388, 2.225, 14.755], [1.825, 6.472, 14.312], [4.899, 1.676, 13.72], [7.969, 4.613, 14.077], [1.144, 3.372, 15.976], [8.749, 4.394, 16.077], [4.959, 2.91, 19.549], [6.862, 5.963, 14.444], [3.115, 3.445, 17.91], [6.783, 3.108, 14.716], [-0.402, 3.558, 17.992], [5.03, 8.577, 13.102], [0.276, 7.394, 11.974], [1.738, 6.45, 12.44], [5.015, 10.003, 15.622]]}, "run_times": ["melt and quench of 2 cells with the learned potential PET-MAD, 64 runs (172 atoms): 2,239 to 7,518 s each on 4 vCPUs (AMD EPYC, Intel Xeon).", "r²SCAN relaxation, 127 runs (172 atoms): 419 to 7,161 s each on 16 vCPUs (AMD EPYC, Intel Xeon).", "HSE06 single point, 3 runs (172 atoms): 728 to 854 s each on 16 vCPUs (AMD EPYC)."]}